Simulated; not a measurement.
{"formula": "Ba3Fe3N5", "space_group": "P-1", "property": "band gap", "method": {"name": "HSE06, without phonons or spin–orbit coupling", "program": "dft", "known_error": "In our tests on 44 magnetic insulators of 3d metals, HSE06 missed the measured gap, mostly an edge of absorption, by 0.7 eV on average, and was usually too wide."}, "notes": ["Whether the gap is direct is judged in the zone of the magnetic cell, which is twice as large as the crystal's primitive cell and folds its bands.", "HSE06 can open a false gap in a magnetic chalcogenide, pnictide or intermetallic compound of V, Cr, Fe, Co or Ni that is really a metal, or make a real gap far too wide: in one of our tests three times the measured one.", "The remaining notes are on the crystal's structure and ground state.", "r²SCAN can give a metal moments that are too large, or that the real one lacks, and can choose the wrong order."], "caution": "The crystal's structure or ground state is in some doubt; see the notes after the results.", "values": {"band_gap_eV": 0.4, "gap_type": "indirect", "least_direct_gap_eV": 0.44}, "structure": {"cell": {"a": 5.891, "b": 7.946, "c": 8.96, "alpha": 105.01, "beta": 105.19, "gamma": 102.65}, "sites": [["Ba", "2i", 0.172, 0.3673, 0.3836], ["Ba", "2i", 0.2118, 0.2268, 0.7368], ["Ba", "2i", 0.2627, 0.9256, 0.1191], ["Fe", "2i", 0.1819, 0.4829, 0.0901], ["Fe", "2i", 0.4004, 0.8367, 0.4866], ["Fe", "2i", 0.4125, 0.6727, 0.8289], ["N", "2i", 0.1758, 0.5722, 0.9127], ["N", "2i", 0.2506, 0.2544, 0.0605], ["N", "2i", 0.2708, 0.0207, 0.438], ["N", "2i", 0.3449, 0.6583, 0.2952], ["N", "2i", 0.3346, 0.7328, 0.6433]], "relaxed_in": "r²SCAN", "starting_structure": "a calculated one from the Materials Project"}, "ground_state": {"method": "r²SCAN", "program": "dft", "energy_above_hull_meV_per_atom": 15, "band_gap_eV": 0.0, "magnetic_order": "antiferromagnetic"}, "notes_on_the_results": {"notes": ["The remaining notes are on the crystal's structure and ground state.", "The ground state's bands, in r²SCAN, touch or overlap only slightly, and that functional can close a real gap."]}, "run_times": {"this_property": ["HSE06 single point with band energies, 2 runs (44 atoms, 12 k-points, spin-polarised): 3.6 min (bands at 13 k-points) and 4.0 min (bands at 14 k-points) on 32 vCPUs (AMD EPYC).", "PBEsol+U single point, 2 runs (44 atoms, 4 k-points, spin-polarised): 22 to 27 s each on 4 vCPUs (AMD EPYC).", "PBEsol+U search for the lowest filling of the orbitals (44 atoms, 4 k-points, spin-polarised, light settings): 41 s on 4 vCPUs (AMD EPYC).", "HSE06 single point with band energies (44 atoms, 12 k-points, bands at 13 k-points, spin-polarised): 37 min on 32 vCPUs (AMD EPYC).", "Together these used 24 vCPU-hours."]}}